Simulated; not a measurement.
{"subject": "Diffusion of one Ni adatom on bare AlN(10-10)", "series": ["Adatoms on bare AlN(10-10), in which the adatom changes", "Ni adatoms on bare faces of compounds and semiconductors, in which the substrate changes"], "substrate": "The cell has Al₄₈N₄₈ and one adatom, in 10.56 × 9.95 Å at 118°, and is 24.4 Å high. The slab was cut from the bulk crystal, with 4 bilayers and a bare, relaxed back. The lowest 2 are held. Its lattice constants are r²SCAN+rVV10's. The clean slab was relaxed in each semilocal method, also from one random shake, which found nothing lower by over 0.02 eV.", "method": {"r²SCAN+rVV10": "Plane-wave PAW in the DFT code, with a cutoff of 510 eV (the middle of a smooth one), 2 × 2 k-points centred on Γ, Gaussian smearing of 0.01 eV extrapolated to zero, and a dipole correction. Spin is collinear, with a free moment. Each site and saddle is converged to 0.03 eV/Å on DFT's own forces, and each saddle's DFT curvature along its path is negative or nearly zero, unless a doubt says otherwise. Forces had an SCF tolerance of 1e-6 eV an atom, which is looser than the default. Each energy had the default, and the program's search for lower electronic states.", "rev-vdW-DF2": "Converged in the same way in the same cell, with a cutoff of 510 eV. r²SCAN+rVV10's points didn't give its barriers, so it had a search of its own, from those paths.", "PBEsol": "Converged in the same way in the same cell, with a cutoff of 510 eV. Its points began at r²SCAN+rVV10's, and it had no search of its own for other sites or paths.", "HSE06+D3(BJ)": "Single points on r²SCAN+rVV10's structures, at 510 eV, with the search for lower electronic states. D3 has its published weights, under which its coefficients can jump along a path, so the barriers are HSE06's without it. Only each route's highest saddle was repeated.", "search": "The learned potential PET-OMat-S v1.0.0, corrected to this case's 60 r²SCAN+rVV10 points, proposed the structures. From 14 unlike places it found 3 sites and traced 6 paths between sites. Exchange with the surface's atoms isn't covered. Every energy here is DFT's, but which sites a saddle joins, and the stability of each point in other directions, rest on that corrected potential. Routes that stop at a minimum beneath the surface weren't sought.", "left_out": "The energies have no zero-point or thermal part, and no spin–orbit coupling. The cell is neutral, and the surface has no defects but those named."}, "known_errors": ["Against 87 measured barriers on flat faces, mostly of metals, r²SCAN+rVV10's median error is 26% (0.08 eV), more often too high than too low, which misses our mark of 20%. Between cases that share an adatom or a substrate and differ by over 0.1 eV, it has the right order in 169 of 186 pairs, with a mean error of 47% of the mean difference. The measurements have errors too, and those of different laboratories sometimes differ severalfold. Only 9 of them aren't on metals (Ge(001), Si(001), TiO2(110), graphene), and there the median error is 31% (0.09 eV), or 26% in PBEsol.", "Against 26 measured adsorption energies of metal atoms, nearly all on metals, r²SCAN+rVV10's median error is 26% (0.53 eV; always guessing the measured median gives 15%), and it binds too strongly in 21. That misses our mark of 10%.", "A harder search from other starts, begun on another potential, was made for 19 random cases of this sort (4 slower ones, on the less symmetric faces above all, had not ended, and may do worse). It changed 1 of 18 barriers by over 0.03 eV (+0.12 eV), and 3 more had a value in only one of the searches. Rearranged structures are only met by chance, and it met one over 0.1 eV below the usual search's lowest in 4 of those cases. In one its lowest site was 0.1 eV (3%) lower.", "Thicker or wider slabs of this sort weren't tried with an adatom."], "meanings": "An adsorption energy is from the clean slab and the free atom, and is negative where the atom binds. A barrier for hopping is the highest saddle on the lowest route that was found from the adatom's lowest site to a copy of it, less that site's energy. A structure counts as rearranged, and not as a site, if an atom of the slab has left its place, or if the adatom lies over 2 Å below where it would touch the slab from above (by covalent radii).", "doubts": ["Some of these results are doubtful; see the notes after them."], "energies_eV": {"barrier for hopping, in the easiest direction": {"r²SCAN+rVV10": 0.317, "rev-vdW-DF2": 0.378, "PBEsol": 0.197, "HSE06": 0.301}, "barrier for hopping, in any other direction": {"r²SCAN+rVV10": 1.475, "rev-vdW-DF2": 1.516, "PBEsol": 1.541, "HSE06": 1.332}, "adsorption energy": {"r²SCAN+rVV10": -2.839, "rev-vdW-DF2": -3.012, "PBEsol": -3.338, "HSE06+D3(BJ)": -2.482}}, "agreement_between_methods": ["The barrier for hopping spans 0.181 eV among these 4 methods, or 61% of their mean size.", "The adsorption energy spans 0.856 eV among these 4 methods, or 29% of their mean size.", "They agree on the sign of each energy that more than one of them gives."], "rates_per_second": {"about": "At 25, 100, 250 and 400 °C, for crossing one copy of that saddle from the site that its barrier counts from, by transition-state theory with no tunnelling or recrossing. Every method takes r²SCAN+rVV10's prefactors, which treat the adatom alone, on a held slab, as a quantum harmonic oscillator. The prefactors haven't been checked against measurements, and an error of 0.1 eV in a barrier changes a rate 49-fold at 25 °C and 5.6-fold at 400 °C.", "hopping, in the easiest direction": {"prefactor": "4.0e12, 4.0e12, 4.0e12, 4.0e12 (from vibrations of 4.4, 4.7 and 6.1 THz at the site, and 4.2 and 7.6 THz across the saddle)", "r²SCAN+rVV10": "1.8e7, 2.1e8, 3.6e9, 1.7e10", "rev-vdW-DF2": "1.7e6, 3.2e7, 9.2e8, 6.0e9", "PBEsol": "1.9e9, 8.8e9, 5.1e10, 1.4e11", "HSE06": "3.3e7, 3.5e8, 5.1e9, 2.2e10", "fastest_over_slowest": "1.1e3, 2.8e2, 55, 23"}, "hopping, in any other direction": {"prefactor": "1.0e13, 1.0e13, 1.0e13, 9.9e12 (from vibrations of 4.4, 4.7 and 6.1 THz at the site, and 3.2 and 4.1 THz across the saddle)", "r²SCAN+rVV10": "1.2e-12, 1.2e-7, 6.2e-2, 9.0e1", "rev-vdW-DF2": "2.5e-13, 3.4e-8, 2.5e-2, 4.4e1", "PBEsol": "9.3e-14, 1.6e-8, 1.4e-2, 2.9e1", "HSE06": "3.2e-10, 1.0e-5, 1.5e0, 1.1e3", "fastest_over_slowest": "3.4e3, 6.6e2, 1.0e2, 37"}}, "routes_in_r²SCAN+rVV10": {"barrier for hopping, in the easiest direction": "The route runs along [1-210]. On the corrected potential the route has 2 moves, of 1.6 and 1.6 Å, and advances by (2.7, 1.5) Å.", "barrier for hopping, in any other direction": "The route runs across [1-210]. On the corrected potential the route has 3 moves, of 1.6, 1.6 and 3.6 Å, and advances by (-2.3, 4.4) Å."}, "sites_and_saddles_in_r²SCAN+rVV10": {"lowest site": {"nearest_neighbours_A": "2 N at 2.05, 2 Al at 2.46, 1 Al at 2.53", "height_over_the_clean_slab's_outermost_atom_A": 1.36, "most_displaced_atom_of_the_slab": "Al, by 0.20 Å", "adatom's_Bader_charge_e": -0.06, "adatom's_Hirshfeld_moment_muB": 1.42, "cell's_moment_muB": 2.0, "highest_filled_and_lowest_empty_level_at_the_sampled_k_points_from_the_vacuum_eV": {"r²SCAN+rVV10": [-4.24, -3.14], "HSE06+D3(BJ)": [-4.3, -2.69]}, "atoms_around_the_adatom_A": "Ni 0.00 0.00 0.00; N 1.08 1.11 -1.35; N -1.52 -0.28 -1.35; Al 1.94 -0.52 -1.41; Al -0.64 -1.91 -1.41; Al -0.51 0.96 -2.28; N 0.97 -1.81 -2.31; N -1.40 2.62 -2.24; Al 2.23 2.37 -2.10; Al -3.21 -0.54 -2.10; N -0.23 0.43 -4.06"}, "saddle of the hop in the easiest direction": {"energy_over_the_lowest_site_eV": 0.317, "nearest_neighbours_A": "1 N at 1.86, 1 Al at 2.28", "height_over_the_clean_slab's_outermost_atom_A": 1.59, "most_displaced_atom_of_the_slab": "Al, by 0.21 Å", "adatom's_Bader_charge_e": -0.12, "adatom's_Hirshfeld_moment_muB": 0.35, "highest_filled_and_lowest_empty_level_at_the_sampled_k_points_from_the_vacuum_eV": {"r²SCAN+rVV10": [-4.05, -3.04], "HSE06+D3(BJ)": [-4.45, -2.69]}, "adatom's_rough_share_of_the_motion_along_the_path": 0.86, "atoms_around_the_adatom_A": "Ni 0.00 0.00 0.00; N 0.46 0.84 -1.59; Al 1.36 -0.81 -1.64; Al -1.18 0.66 -2.43; N -2.25 -0.55 -1.58; Al -1.36 -2.10 -1.70; N 0.30 -2.07 -2.49; Al 1.59 2.12 -2.33; N 3.03 -0.59 -2.42; N -2.05 2.34 -2.44"}, "saddle of the hop in another direction": {"energy_over_the_lowest_site_eV": 1.475, "nearest_neighbours_A": "2 Al at 2.41", "height_over_the_clean_slab's_outermost_atom_A": 1.67, "most_displaced_atom_of_the_slab": "Al, by 0.08 Å", "adatom's_Bader_charge_e": -0.2, "adatom's_Hirshfeld_moment_muB": 1.66, "cell's_moment_muB": 2.0, "highest_filled_and_lowest_empty_level_at_the_sampled_k_points_from_the_vacuum_eV": {"r²SCAN+rVV10": [-5.02, -4.06], "HSE06+D3(BJ)": [-5.01, -3.46]}, "adatom's_rough_share_of_the_motion_along_the_path": 0.91, "atoms_around_the_adatom_A": "Ni 0.00 0.00 0.00; Al 1.31 0.90 -1.80; Al -1.48 -0.59 -1.80; N 0.25 -0.47 -2.50; N 0.44 2.45 -1.69; N -2.29 0.99 -1.69; Al 1.14 -2.15 -2.43; Al -1.20 2.23 -2.45; N 2.79 -1.94 -1.67; N 0.05 -3.40 -1.67; N 3.00 0.99 -2.52; N -2.50 -1.95 -2.51"}, "other site 1": {"energy_over_the_lowest_site_eV": 0.081, "nearest_neighbours_A": "1 N at 1.84, 1 Al at 2.46", "height_over_the_clean_slab's_outermost_atom_A": 1.49, "most_displaced_atom_of_the_slab": "Al, by 0.24 Å", "adatom's_Bader_charge_e": -0.13, "adatom's_Hirshfeld_moment_muB": 0.34, "highest_filled_and_lowest_empty_level_at_the_sampled_k_points_from_the_vacuum_eV": {"r²SCAN+rVV10": [-4.31, -3.23]}, "atoms_around_the_adatom_A": "Ni 0.00 0.00 0.00; N 0.54 -1.01 -1.45; Al -0.93 1.74 -1.47; Al 1.66 0.28 -2.29; Al -1.16 -1.23 -2.29; N 0.74 1.91 -2.37; N -2.00 0.45 -2.37; Al 1.38 -2.59 -1.67; N 3.28 0.43 -1.49; N -2.19 -2.49 -1.49; N -1.78 3.33 -1.49; Al 1.75 3.28 -1.69; Al -3.70 0.37 -1.69"}, "other site 2": {"energy_over_the_lowest_site_eV": 0.221, "nearest_neighbours_A": "1 N at 1.79, 1 Al at 2.26", "height_over_the_clean_slab's_outermost_atom_A": 1.72, "most_displaced_atom_of_the_slab": "Al, by 0.22 Å", "adatom's_Bader_charge_e": -0.18, "adatom's_Hirshfeld_moment_muB": 0.0, "highest_filled_and_lowest_empty_level_at_the_sampled_k_points_from_the_vacuum_eV": {"r²SCAN+rVV10": [-4.16, -2.71]}, "atoms_around_the_adatom_A": "Ni 0.00 0.00 0.00; N -0.22 0.41 -1.73; Al 0.68 -1.27 -1.75; Al -1.88 0.17 -2.51; Al 0.91 1.66 -2.51; N -2.95 -1.07 -1.72; N 2.53 1.86 -1.72; N -0.40 -2.53 -2.58; N 2.33 -1.08 -2.58; Al -2.10 -2.61 -1.91; Al 3.34 0.30 -1.91; Al -1.73 3.25 -1.94; N -2.75 1.85 -2.57; N -0.01 3.32 -2.57"}}, "in_the_other_searches": {"rev-vdW-DF2": {"lowest site": {"nearest_neighbours_A": "1 N at 1.81, 1 Al at 2.46", "size_of_the_adatom's_moment_muB": 0.0}, "saddle of the easiest hop": {"nearest_neighbours_A": "1 N at 1.77", "size_of_the_adatom's_moment_muB": 0.0}}}, "clean_surface": {"band_edges_on_a_Γ_centred_2x2_mesh_from_the_vacuum_eV": {"r²SCAN+rVV10": [-5.83, -2.68], "HSE06+D3(BJ)": [-6.3, -2.43]}, "the_same_at_the_k_points_of_the_adatom's_runs,_which_can_miss_the_edges": {"r²SCAN+rVV10": [-5.83, -2.68], "HSE06+D3(BJ)": [-6.3, -2.43]}}, "free_atom": {"moment_muB": {"r²SCAN+rVV10": 2.0, "rev-vdW-DF2": 2.0, "PBEsol": 2.0, "HSE06+D3(BJ)": 2.0}}, "notes_on_the_results": {"doubts": ["On the corrected potential, an endless route that avoids the lowest site has its top above that site by only 0.26 eV in rev-vdW-DF2. So diffusion over long distances may need less than the barrier here, which includes leaving that site.", "For the free atom, the program warned in rev-vdW-DF2 that it couldn't confirm the electronic state as the lowest.", "In r²SCAN+rVV10 and HSE06+D3(BJ) the spin differs between a site and its saddle. The barrier assumes that it changes freely, and a crossing of the two states elsewhere on the path could lie higher.", "The methods give the adatom unlike spins at its lowest site, with 1.4 μB in r²SCAN+rVV10, 0.0 μB in rev-vdW-DF2, 0.0 μB in PBEsol and 1.4 μB in HSE06+D3(BJ)."]}, "run_times": ["r²SCAN+rVV10 relaxation of a clean slab (96 atoms): 56 s on 16 vCPUs (AMD EPYC).", "search for sites and paths on the learned potential PET-OMat-S v1.0.0 (97 atoms): 372 s on 8 vCPUs (AMD EPYC).", "r²SCAN+rVV10 single points that steer the search in the DFT code, 9 runs (97 atoms): 80 to 372 s each on 16 vCPUs (AMD EPYC, AMD EPYC 9755, Intel Xeon, Intel Xeon 6975P-C).", "search for sites and paths on the learned potential PET-OMat-S v1.0.0, corrected to the DFT points so far, 11 runs (97 atoms): 223 to 490 s each on 8 vCPUs (AMD EPYC, Intel Xeon).", "r²SCAN+rVV10 points that settle a minimum, and its search for lower states, in the DFT code, 4 runs (97 atoms): 564 to 1,375 s each on 16 vCPUs (Intel Xeon, Intel Xeon 6975P-C).", "r²SCAN+rVV10 points that settle a saddle, and its search for lower states, in the DFT code, 5 runs (97 atoms): 318 to 3,820 s each on 16 vCPUs (AMD EPYC, Intel Xeon, Intel Xeon 6975P-C).", "r²SCAN+rVV10 single point of a clean slab, with the search for lower states, in the DFT code (96 atoms): 42 s on 16 vCPUs (AMD EPYC).", "r²SCAN+rVV10 states of a free atom in the DFT code (1 atoms): 150 s on 8 vCPUs (AMD EPYC).", "r²SCAN+rVV10 single point of a clean slab, for its band edges, in the DFT code (96 atoms): 10 s on one H200.", "r²SCAN+rVV10 single points for the adatom's vibrations in the DFT code, 3 runs (97 atoms): 350 to 867 s each on 16 vCPUs (Intel Xeon).", "rev-vdW-DF2 relaxation of a clean slab, 2 runs (96 atoms): 24 to 69 s each on 16 vCPUs (AMD EPYC).", "rev-vdW-DF2 single point of a clean slab, with the search for lower states, in the DFT code (96 atoms): 47 s on 16 vCPUs (AMD EPYC).", "rev-vdW-DF2 states of a free atom in the DFT code (1 atoms): 324 s on 8 vCPUs (AMD EPYC).", "rev-vdW-DF2 points that settle a saddle, and its search for lower states, in the DFT code, 3 runs (97 atoms): 302 to 797 s each on 16 vCPUs (Intel Xeon).", "rev-vdW-DF2 points that settle a minimum, and its search for lower states, in the DFT code, 3 runs (97 atoms): 314 to 1,572 s each on 16 vCPUs (Intel Xeon).", "rev-vdW-DF2 single points that steer the search in the DFT code, 4 runs (97 atoms): 86 to 237 s each on 16 vCPUs (AMD EPYC, Intel Xeon).", "PBEsol relaxation of a clean slab, 2 runs (96 atoms): 17 to 50 s each on 16 vCPUs (AMD EPYC).", "PBEsol single point of a clean slab, with the search for lower states, in the DFT code (96 atoms): 44 s on 16 vCPUs (AMD EPYC).", "PBEsol states of a free atom in the DFT code (1 atoms): 27 s on 8 vCPUs (AMD EPYC).", "PBEsol points that settle a saddle, and its search for lower states, in the DFT code, 2 runs (97 atoms): 447 to 1,437 s each on 16 vCPUs (Intel Xeon).", "PBEsol points that settle a minimum, and its search for lower states, in the DFT code, 3 runs (97 atoms): 140 to 264 s each on 16 vCPUs (AMD EPYC, Intel Xeon).", "HSE06+D3(BJ) single point of a clean slab, with the search for lower states, in the DFT code (96 atoms): 28 s on one H100.", "HSE06+D3(BJ) states of a free atom in the DFT code (1 atoms): 253 s on 8 vCPUs (AMD EPYC).", "HSE06+D3(BJ) single point of a clean slab, for its band edges, in the DFT code (96 atoms): 8 s on one H100.", "HSE06+D3(BJ) single points, with the search for lower states, in the DFT code (97 atoms): 126 s on one H100."]}